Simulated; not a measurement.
{"material": "amorphous SiO₂/largely crystalline HfO₂ with an oxide layer of 75% Nb and 25% Y", "family": "dipole layers between amorphous silica and largely crystalline hafnia", "design": {"dopant": "Y", "codopant": "Nb", "share": 75}, "added_cations_1e14_per_cm2": {"Nb": 5.44, "Y": 1.81}, "method": "Learned potentials made this structure. NEP89 quenched the two films, and PET-MAD relaxed them, and then, with every mass set to 25 u, melted the middle of the stack at 5000 K, held it at 3200 K for 4.5 ps, cooled it to 1400 K in 9 ps and then to 100 K, and relaxed it. r²SCAN at 500 eV (PAW, Γ point, dipole correction) then relaxed it for up to 12 steps, towards 0.12 eV/Å. Atoms tagged 0 stayed where the potentials put them, and those tagged 2 moved as one body. The undoped stacks' and crystalline oxides' values were calculated beforehand in the DFT code, with the same PAW files. A threshold shift is the vacuum step of a blank, which is the same stack with a layer of HfO₂, less this stack's.", "check_against_measurements": "This method missed its check: for six elements, differences between mean shifts were 0.32 V off, where 0.25 was allowed and predicting no change gives 0.44. That supports a large change's direction, and not its size. The other quantities are unchecked. No measured shift was compared for Nb. Measured with Y alone, in other stacks: −0.14 V for 0.1 nm of its oxide, and −0.22 V for 0.7 nm (Zheng et al., IEEE Transactions on Electron Devices, 2022).", "limits": "There is no silicon channel, gate metal or fixed charge, and the layer was put at the interface by hand. The potentials have no explicit long-range electrostatics. PET-MAD's energies favour large dipoles more than r²SCAN's do, so it probably exaggerates differences between layers. The slab's free faces can set its gap. The melt's height is fixed by an assumed volume for each oxide, which the added thickness mostly repeats.", "note": "This is one small glass. Its step scatters from glass to glass by 0.6 to 1.2 V, depending on the layer, so only the mean of many is a prediction. A state's shares are as the DFT code divides it among the atoms, and another division would give other shares.", "zero_of_the_shifts": "The blank only adds HfO₂ to HfO₂, which should shift nothing, yet its vacuum step lies 0.26 ± 0.05 V from that of the stack with no layer, for an unknown cause. So the zero of these shifts is unsure by about that much, and those from the blank were mostly more negative than the measured ones. This layer's mean shift is negative from the blank and positive from the stack with no layer, so the calculation doesn't show which way it moves a threshold.", "threshold_shift_of_all_cells_V": {"mean": -0.268, "standard_error": 0.062, "cells": 126, "mean_from_the_stack_with_no_layer": 0.007}, "r2SCAN": {"vacuum_step_hafnia_less_silica_eV": -0.932, "slab_gap_eV": 3.315, "highest_filled_state_shares": {"Si": 0.0, "O": 0.95, "Hf": 0.04, "Nb": 0.0, "Y": 0.0}, "lowest_empty_state_shares": {"Si": 0.0, "O": 0.33, "Hf": 0.06, "Nb": 0.6, "Y": 0.01}, "threshold_shift_V": -1.16, "largest_force_left_eV_per_angstrom": 0.089, "dopants": {"Nb": {"effective_coordination_number": 4.84, "oxygen_bond_angstrom": 1.937, "share_of_its_oxygens_on_Si": 0.18, "share_of_its_oxygens_on_Hf": 0.75}, "Y": {"effective_coordination_number": 5.99, "oxygen_bond_angstrom": 2.295, "share_of_its_oxygens_on_Si": 0.55, "share_of_its_oxygens_on_Hf": 0.55}}, "Si_O_Si_bridges": 43, "oxygens_on_one_Si": 10, "O_O_bonds": 0}, "structure_from_the_learned_potentials": {"cell_angstrom": [10.5, 10.5, 30.0], "elements": "Si O Si Si Si O O O O Si O O Si O O O O O Si O O Si O O Si Si O Si O Si O O O O Si O O Si O Si O O O Si Si O Si Si Si O Si O O O Si O O O O O O O O Si O O O O O Si O O O Hf Hf Hf Hf Hf Hf O Hf O Hf O O O O O Hf Hf O O O O Hf O O O Hf O O O O O Hf O O O O Hf Hf Hf Hf O O O O O O O O Hf O Hf O O O Hf O O O O Hf O O O O Hf O Hf O O Hf O Nb Y O O O O O Nb O Nb O O O O O O Y Nb Nb O O O Nb O O O", "tags": "11110110001110111110001100100110001001000111100100111100011001000011011112122121111121212221122221111212121121221211221111211221112211222222122211111111111111111111111111", "positions_angstrom": [[9.2, 8.668, 12.052], [9.76, 10.196, 11.963], [3.146, 8.653, 11.61], [2.1, 6.907, 9.565], [8.864, 7.868, 6.586], [9.978, 2.182, 12.524], [1.142, 5.619, 9.862], [5.533, 2.681, 6.924], [7.373, 4.471, 6.284], [2.384, 2.802, 9.139], [2.375, 9.007, 13.024], [9.422, 4.101, 10.473], [5.602, 6.711, 11.214], [10.433, 10.126, 8.814], [3.508, 9.772, 10.478], [8.889, 1.285, 10.063], [8.822, 8.205, 10.556], [3.382, 1.788, 9.912], [7.768, 7.466, 9.595], [9.747, 3.645, 5.635], [7.304, 3.575, 8.728], [9.928, 2.061, 6.015], [4.469, 7.75, 11.952], [10.454, 7.806, 12.608], [4.35, 5.27, 9.044], [6.373, 3.944, 7.434], [2.07, 7.672, 10.958], [0.784, 9.171, 7.802], [3.167, 4.187, 8.924], [2.668, 5.472, 14.752], [2.086, 5.652, 16.303], [6.188, 0.344, 5.905], [8.029, 0.079, 7.75], [1.421, 7.861, 8.488], [0.5, 4.381, 10.712], [2.064, 2.247, 7.676], [4.922, 0.519, 8.258], [6.03, 0.813, 12.42], [10.311, 8.581, 6.665], [8.949, 4.845, 6.416], [3.718, 6.763, 9.123], [5.704, 6.349, 17.72], [8.024, 8.646, 13.147], [8.499, 4.544, 9.256], [4.358, 0.516, 9.822], [1.906, 10.106, 7.119], [2.13, 1.106, 6.543], [9.07, 1.127, 11.685], [5.07, 1.144, 6.757], [5.334, 5.141, 7.775], [5.228, 0.838, 14.689], [5.731, 10.089, 13.596], [5.588, 0.645, 10.883], [7.812, 5.88, 9.766], [7.746, 10.481, 6.144], [3.649, 1.097, 5.959], [9.071, 6.394, 5.911], [5.096, 5.312, 10.497], [0.712, 4.463, 12.298], [9.815, 1.931, 7.644], [0.899, 1.515, 5.544], [5.12, 1.828, 13.352], [9.45, 4.824, 7.973], [9.256, 0.728, 8.583], [8.181, 7.773, 8.071], [7.981, 8.925, 5.705], [1.958, 6.524, 13.753], [7.594, 1.176, 12.372], [8.751, 1.072, 5.427], [1.216, 7.947, 13.619], [6.254, 7.759, 10.098], [1.142, 3.018, 10.1], [9.403, 2.318, 17.651], [7.146, 9.23, 24.143], [3.524, 7.44, 20.182], [8.896, 6.645, 23.044], [5.393, 1.394, 23.042], [7.185, 2.432, 20.107], [5.393, 6.643, 23.046], [4.2, 5.989, 14.992], [7.107, 6.084, 20.258], [2.132, 8.041, 17.111], [3.811, 6.682, 17.02], [1.858, 6.587, 21.012], [1.892, 0.024, 24.513], [8.919, 3.598, 19.885], [0.148, 5.237, 22.565], [7.278, 9.589, 16.858], [0.145, 9.232, 24.144], [1.893, 6.644, 23.049], [0.141, 10.486, 22.56], [1.641, 1.295, 20.85], [9.371, 8.096, 17.254], [3.642, 10.481, 22.558], [0.145, 3.98, 24.146], [7.145, 2.507, 22.754], [1.892, 2.83, 24.57], [5.299, 6.795, 20.924], [7.299, 7.68, 17.473], [1.123, 3.903, 20.037], [2.497, 9.281, 20.448], [8.896, 8.081, 24.571], [7.36, 4.216, 16.33], [5.393, 0.022, 24.515], [7.54, 9.784, 20.601], [0.145, 7.762, 22.754], [0.074, 0.196, 19.066], [1.341, 2.566, 17.759], [8.892, 0.023, 24.519], [3.559, 0.861, 20.304], [8.895, 1.394, 23.044], [3.645, 9.23, 24.142], [0.232, 5.716, 20.299], [1.894, 8.084, 24.573], [5.567, 1.212, 20.903], [6.229, 4.318, 19.776], [7.146, 10.48, 22.558], [3.643, 7.756, 22.757], [3.655, 2.726, 19.648], [6.616, 2.524, 18.152], [0.17, 5.503, 18.229], [7.683, 1.01, 17.085], [0.144, 2.514, 22.751], [10.44, 2.247, 19.702], [8.94, 6.368, 20.948], [7.145, 7.757, 22.755], [8.891, 5.272, 24.516], [2.662, 3.9, 18.558], [10.11, 3.396, 15.341], [8.802, 1.33, 20.947], [5.394, 2.83, 24.568], [3.64, 5.229, 22.562], [9.243, 4.447, 17.032], [7.46, 0.507, 19.086], [7.142, 5.231, 22.56], [3.643, 2.507, 22.755], [5.392, 5.271, 24.518], [3.643, 3.978, 24.146], [8.896, 2.831, 24.572], [1.891, 1.396, 23.04], [3.102, 5.902, 18.884], [5.394, 8.081, 24.569], [7.144, 3.978, 24.144], [1.894, 5.273, 24.525], [3.386, 9.681, 17.007], [8.871, 8.926, 15.131], [0.452, 7.814, 19.314], [1.225, 1.558, 14.608], [9.921, 5.944, 15.906], [3.83, 0.315, 18.411], [9.365, 0.5, 15.896], [0.588, 3.174, 13.769], [4.329, 4.191, 17.26], [0.43, 7.096, 17.028], [2.297, 3.974, 14.288], [7.091, 8.096, 19.553], [9.258, 9.074, 20.944], [3.972, 0.419, 15.588], [1.588, 0.003, 16.762], [0.529, 8.314, 15.058], [5.766, 7.63, 14.061], [0.517, 9.425, 20.284], [6.13, 4.376, 17.718], [6.436, 1.361, 15.599], [4.113, 8.298, 18.483], [4.478, 8.402, 16.001], [0.498, 1.413, 16.357], [6.452, 6.363, 12.494], [7.311, 7.343, 15.53], [7.96, 5.719, 18.322]]}, "structure_after_r2SCAN": {"cell_angstrom": [10.5, 10.5, 30.0], "elements": "Si O Si Si Si O O O O Si O O Si O O O O O Si O O Si O O Si Si O Si O Si O O O O Si O O Si O Si O O O Si Si O Si Si Si O Si O O O Si O O O O O O O O Si O O O O O Si O O O Hf Hf Hf Hf Hf Hf O Hf O Hf O O O O O Hf Hf O O O O Hf O O O Hf O O O O O Hf O O O O Hf Hf Hf Hf O O O O O O O O Hf O Hf O O O Hf O O O O Hf O O O O Hf O Hf O O Hf O Nb Y O O O O O Nb O Nb O O O O O O Y Nb Nb O O O Nb O O O", "tags": "11110110001110111110001100100110001001000111100100111100011001000011011112122121111121212221122221111212121121221211221111211221112211222222122211111111111111111111111111", "positions_angstrom": [[9.331, 8.747, 11.982], [9.91, 10.256, 11.832], [3.283, 8.671, 11.567], [2.118, 6.932, 9.565], [8.864, 7.868, 6.586], [10.252, 2.209, 12.475], [1.138, 5.664, 9.824], [5.533, 2.681, 6.924], [7.373, 4.471, 6.284], [2.384, 2.802, 9.139], [2.545, 9.12, 12.955], [9.432, 4.133, 10.49], [5.693, 6.712, 11.187], [10.433, 10.126, 8.814], [3.689, 9.783, 10.462], [8.965, 1.362, 10.033], [8.962, 8.136, 10.54], [3.371, 1.787, 9.927], [7.833, 7.461, 9.602], [9.747, 3.645, 5.635], [7.304, 3.575, 8.728], [9.928, 2.061, 6.015], [4.566, 7.734, 11.927], [10.549, 7.97, 12.741], [4.35, 5.27, 9.044], [6.373, 3.944, 7.434], [2.144, 7.728, 10.947], [0.784, 9.171, 7.802], [3.167, 4.187, 8.924], [2.987, 5.598, 14.638], [2.538, 5.674, 16.24], [6.188, 0.344, 5.905], [8.029, 0.079, 7.75], [1.421, 7.861, 8.488], [0.516, 4.423, 10.673], [2.064, 2.247, 7.676], [4.922, 0.519, 8.258], [6.226, 1.032, 12.318], [10.311, 8.581, 6.665], [8.949, 4.845, 6.416], [3.718, 6.763, 9.123], [6.147, 6.554, 17.533], [8.129, 8.818, 13.037], [8.505, 4.538, 9.258], [4.433, 0.582, 9.823], [1.906, 10.106, 7.119], [2.13, 1.106, 6.543], [9.269, 1.229, 11.639], [5.07, 1.144, 6.757], [5.334, 5.141, 7.775], [5.561, 1.086, 14.584], [5.946, 10.315, 13.475], [5.698, 0.84, 10.812], [7.814, 5.875, 9.754], [7.746, 10.481, 6.144], [3.649, 1.097, 5.959], [9.071, 6.394, 5.911], [5.131, 5.33, 10.48], [0.834, 4.588, 12.232], [9.815, 1.931, 7.644], [0.899, 1.515, 5.544], [5.395, 2.086, 13.267], [9.45, 4.824, 7.973], [9.256, 0.728, 8.583], [8.181, 7.773, 8.071], [7.981, 8.925, 5.705], [2.129, 6.64, 13.738], [7.797, 1.347, 12.302], [8.751, 1.072, 5.427], [1.433, 8.076, 13.606], [6.327, 7.797, 10.086], [1.13, 3.046, 10.072], [9.884, 2.526, 17.518], [7.715, 9.51, 23.935], [4.071, 7.648, 19.979], [9.465, 6.926, 22.836], [5.963, 1.674, 22.833], [7.726, 2.672, 19.912], [5.963, 6.923, 22.837], [4.499, 6.206, 14.776], [7.669, 6.294, 20.093], [2.628, 8.17, 16.885], [4.262, 6.837, 16.809], [2.384, 6.887, 20.81], [2.462, 0.305, 24.304], [9.472, 3.889, 19.714], [0.718, 5.517, 22.356], [7.659, 9.817, 16.639], [0.714, 9.512, 23.936], [2.463, 6.924, 22.84], [0.711, 10.766, 22.351], [2.193, 1.531, 20.638], [9.747, 8.343, 17.132], [4.212, 10.761, 22.349], [0.714, 4.26, 23.937], [7.715, 2.787, 22.545], [2.462, 3.11, 24.361], [5.855, 7.031, 20.722], [7.677, 7.931, 17.318], [1.683, 4.147, 19.831], [3.066, 9.52, 20.236], [9.465, 8.361, 24.363], [7.852, 4.414, 16.169], [5.963, 0.302, 24.306], [8.107, 10.011, 20.41], [0.715, 8.043, 22.545], [0.608, 0.454, 18.876], [1.812, 2.781, 17.562], [9.462, 0.303, 24.31], [4.12, 1.123, 20.085], [9.465, 1.675, 22.835], [4.214, 9.51, 23.934], [0.787, 5.945, 20.131], [2.464, 8.364, 24.364], [6.118, 1.493, 20.703], [6.769, 4.533, 19.618], [7.716, 10.76, 22.35], [4.213, 8.036, 22.548], [4.175, 2.951, 19.362], [7.101, 2.742, 17.989], [0.607, 5.759, 18.094], [8.113, 1.228, 16.899], [0.714, 2.794, 22.542], [10.974, 2.512, 19.523], [9.506, 6.646, 20.742], [7.715, 8.037, 22.546], [9.461, 5.552, 24.307], [3.158, 4.131, 18.29], [10.506, 3.595, 15.195], [9.362, 1.594, 20.738], [5.964, 3.11, 24.36], [4.21, 5.509, 22.354], [9.73, 4.683, 16.89], [8.002, 0.719, 18.892], [7.712, 5.511, 22.352], [4.213, 2.787, 22.546], [5.962, 5.552, 24.31], [4.213, 4.259, 23.937], [9.466, 3.111, 24.363], [2.461, 1.676, 22.832], [3.611, 6.107, 18.708], [5.964, 8.362, 24.36], [7.714, 4.258, 23.935], [2.464, 5.553, 24.316], [3.868, 9.851, 16.868], [9.225, 9.11, 14.964], [1.005, 8.107, 19.056], [1.636, 1.681, 14.526], [10.376, 6.187, 15.789], [4.412, 0.492, 18.237], [9.791, 0.671, 15.774], [0.933, 3.268, 13.653], [4.845, 4.416, 17.027], [0.833, 7.388, 16.939], [2.64, 4.12, 14.081], [7.629, 8.329, 19.394], [9.831, 9.336, 20.752], [4.318, 0.655, 15.483], [2.045, 0.136, 16.71], [0.884, 8.554, 15.056], [6.16, 7.849, 13.92], [1.092, 9.702, 20.088], [6.632, 4.6, 17.548], [6.807, 1.583, 15.451], [4.624, 8.49, 18.276], [4.956, 8.602, 15.819], [0.948, 1.535, 16.272], [6.63, 6.409, 12.412], [7.737, 7.522, 15.388], [8.401, 5.941, 18.134]]}, "run_times": ["melt and quench of 2 cells with the learned potential PET-MAD, 64 runs (170 atoms): 3,307 to 7,091 s each on 4 vCPUs (AMD EPYC, Intel Xeon).", "r²SCAN relaxation, 127 runs (170 atoms): 112 to 1,051 s each on 16 vCPUs (AMD EPYC, Intel Xeon).", "HSE06 single point, 4 runs (170 atoms): 429 to 949 s each on 16 vCPUs (AMD EPYC, Intel Xeon)."]}